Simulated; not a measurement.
{"reaction": "SiMe3(NHSiMe3) + NH3 → SiMe3(NH2) + SiMe3(NH2)", "what": "Exchange of NHSiMe3 in hexamethyldisilazane (HMDS) with NH3, in the gas", "ligands": {"Me": "methyl", "NHSiMe3": "trimethylsilylamido", "NH2": "amido"}, "about": "Each species is calculated as one uncharged molecule in vacuum, in its lowest form found, whatever its form in a real solid, liquid or vapour. Molecules are chosen to fill series, and some have never been made.", "series": ["Exchange of X in SiMe3X with NH3, in the gas", "Exchange of NHSiMe3 in SiMe3(NHSiMe3) with a co-reactant, in the gas"], "method": {"program": "The DFT code, in Gaussian basis sets, with all electrons and scalar relativity (X2C).", "structures": "Shapes, conformers and spins were searched with the learned potential OrbMol-v2. The lowest few of each spin were then relaxed in PBE0-D3(BJ), which also gave the harmonic vibrations. That used x2c-TZVPPall on C and H, and the energies' basis on other atoms.", "energies": "Single points on those structures, each with a search for lower electronic states, in x2c-TZVPPall (quadruple zeta from K on) with added diffuse functions, and with no counterpoise correction. Open shells are unrestricted, and so is a singlet where that lowers it. Each species has the spin that is lowest in ωB97M-V, which is the main method. ωB97M(2) is a double hybrid.", "CCSD(T)": "On restricted Hartree–Fock orbitals, in x2c-TZVPPall, plus MP2's change on going to x2c-QZVPPall with added diffuse functions. Hf to Hg instead have cc-pwCVTZ-PP and cc-pwCVQZ-PP, with core potentials. The valence is correlated, with any shells just under it, and the rest is frozen. It isn't extrapolated to a complete basis.", "thermal_terms": "An ideal gas at 1 bar, of rigid rotors with PBE0-D3(BJ)'s unscaled harmonic vibrations. The entropy of modes under about 100 cm⁻¹ is damped by Grimme's formula. Only one conformer counts, so entropies and free energies of floppy molecules are rough. All the methods share these terms, and the spin–orbit shift.", "charges_and_bond_orders": "Intrinsic charges and spin populations come from the DFT code's own form of intrinsic atomic orbitals, and bond orders are Wiberg–Mayer indices in similar orbitals.", "spin_orbit_coupling": "Only degenerate radicals' first-order lowering is counted, from their PBE0 orbitals, or for a free atom from the DFT code's built-in PBE atom."}, "check_against_measurements": "This reaction counts as unchecked, as the check had too few cases like it. On 30 measured exchange enthalpies (nearly all the mean, per ligand, of replacing all of a centre's halides, methyls or hydrides with HF or water), ωB97M-V is off by a mean of 5 kJ/mol (11%), and passes the marks that were set beforehand.", "check_of_the_search": "Of 139 random reactions that were searched again, with 2.5 times the effort and other random starts, 0 of 263 species and 2 of 32 saddles came out over 4 kJ/mol lower. The largest fall in a barrier was 41 kJ/mol (13%). The reaction enthalpies moved by a mean of 0.1 kJ/mol (0.04%). That leaves out 1 whose repeat hadn't ended.", "products_less_reactants": {"enthalpy_at_298_K_kJ_per_mol": {"ωB97M-V": 16.5, "PBE0-D3(BJ)": 17.7, "r²SCAN-D4": 15.5, "ωB97M(2)": 16.5, "CCSD(T)": 18.3}, "agreement": "The 5 values agree on its sign. They span 3 kJ/mol, or 17% of ωB97M-V's.", "its_parts_kJ_per_mol": {"ωB97M-V electronic energy": 18.2, "spin–orbit shift": 0.0, "PBE0-D3(BJ) zero-point energy": 0.8, "heating to 298 K": -2.6}, "PBE0-D3(BJ)_entropy_at_298_K_J_per_mol_K": 39, "ωB97M-V_Gibbs_energy_at_1_bar_kJ_per_mol": {"298 K": 5, "500 K": -5, "700 K": -16}, "D3(BJ)_dispersion's_part_of_PBE0's_value_kJ_per_mol": 11.9}, "barrier": {"path": "One step, in the reactant's spin, in which one molecule of the co-reactant binds to the centre, and passes a hydrogen to the leaving ligand's donor atom. No other mechanism was searched, and one may be faster. Any complex of the two reactants isn't calculated here. Where a Lewis acid meets a base such as NH3 or H2O, the barrier from their complex can be higher by 100 kJ/mol or more.", "search": "It's the lowest found in 24 tries with the learned potential OrbMol-v2, refined in PBE0-D3(BJ). Only the potential's own saddle, which lies close by, was followed downhill to both sides.", "check_against_measurements": "This kind of step is unchecked, as the check had no such case. A check on 9 measured activation energies (of β-hydride elimination from alkyls of B, Al and Ga, and of the decay of SiH4, Si2H6 and GeH4) missed its marks, as only 5 gave a saddle in PBE0. With ωB97M-V added for such saddles, 9 of the same cases give one, and ωB97M-V is off by a mean of 10 kJ/mol (6.3%), and most on Si2H6, whose saddle lies under its products. Its changes between like molecules are 83% off, and too few are clear for a verdict.", "from_the_separate_reactants_to_the_saddle_without_tunnelling": {"enthalpy_at_298_K_kJ_per_mol": {"ωB97M-V": 164.0, "PBE0-D3(BJ)": 152.8, "r²SCAN-D4": 152.2, "ωB97M(2)": 166.5, "CCSD(T)": 165.7}, "agreement": "The 5 values agree on its sign. They span 14 kJ/mol, or 9% of ωB97M-V's.", "its_parts_kJ_per_mol": {"ωB97M-V electronic energy": 169.0, "spin–orbit shift": 0.0, "PBE0-D3(BJ) zero-point energy": 1.2, "heating to 298 K": -6.3}, "PBE0-D3(BJ)_entropy_at_298_K_J_per_mol_K": -164, "ωB97M-V_Gibbs_energy_at_1_bar_kJ_per_mol": {"298 K": 213, "500 K": 246, "700 K": 280}, "D3(BJ)_dispersion's_part_of_PBE0's_value_kJ_per_mol": -13.2}, "saddle_in_PBE0-D3(BJ)": {"imaginary_wavenumber_cm⁻¹": 748, "breaking": [{"bond": "N–H", "length_Å": 1.142, "order": 0.57}, {"bond": "Si–N", "length_Å": 2.193, "order": 0.35}], "forming": [{"bond": "N–H", "length_Å": 1.472, "order": 0.29}, {"bond": "Si–N", "length_Å": 1.911, "order": 0.58}], "moving_hydrogen's_intrinsic_charge_e": 0.32, "centre's_intrinsic_charge_e": 1.28, "atoms_Å": "Si 0.000 0.000 0.000; C 1.876 -0.032 -0.012; H 2.260 0.144 0.992; H 2.279 0.757 -0.651; H 2.253 -0.986 -0.386; C -0.973 -0.614 1.488; H -1.944 -0.114 1.544; H -1.157 -1.688 1.426; H -0.444 -0.397 2.417; C -0.355 -1.432 -1.232; H -1.426 -1.601 -1.390; H 0.061 -2.370 -0.852; H 0.098 -1.260 -2.215; C 1.520 3.750 -0.730; Si 1.134 3.272 1.050; C 0.345 4.751 1.900; C 2.762 2.939 1.930; N 0.040 1.941 1.021; H 0.617 4.064 -1.261; H 1.978 2.930 -1.290; H 2.221 4.588 -0.758; H 1.013 5.615 1.901; H 0.105 4.520 2.941; H -0.584 5.041 1.402; H 2.587 2.591 2.951; H 3.364 3.850 1.989; H 3.356 2.180 1.417; H -0.455 1.850 1.900; N -0.931 1.272 -1.081; H -0.802 1.970 -0.186; H -1.856 0.991 -1.378; H -0.408 1.586 -1.890"}}, "rates": {"method": "Transition-state theory for this one path, with no tunnelling or recrossing, for a free precursor molecule in 100 Pa of the co-reactant. It's capped where the step or its reverse would outrun the collisions of hard spheres 5 Å across. Where the two bind by over about 90 kJ/mol, most of the precursor can be held as their complex, and reacts more slowly than this. It's the forward rate alone, in the high-pressure limit, so a small molecule at a reactor's pressure can be far slower, and a surface far faster. The rates aren't checked against measurements, and an error of 10 kJ/mol changes one 8-fold at 300 °C. The methods share their entropies, whose error can be tenfold too, and isn't in the spread.", "200 °C": {"log10_of_the_rate_per_s": {"ωB97M-V": -16.7, "PBE0-D3(BJ)": -15.5, "r²SCAN-D4": -15.4, "ωB97M(2)": -17.0, "CCSD(T)": -16.9}, "spread_across_methods_in_powers_of_ten": 1.6, "in_ωB97M-V": {"set_by": "the saddle", "ΔH_kJ_per_mol": 164, "log10_of_the_prefactor_of_exp(−ΔH/RT)_per_s": 1.4}}, "300 °C": {"log10_of_the_rate_per_s": {"ωB97M-V": -13.5, "PBE0-D3(BJ)": -12.5, "r²SCAN-D4": -12.4, "ωB97M(2)": -13.7, "CCSD(T)": -13.7}, "spread_across_methods_in_powers_of_ten": 1.3, "in_ωB97M-V": {"set_by": "the saddle", "ΔH_kJ_per_mol": 165, "log10_of_the_prefactor_of_exp(−ΔH/RT)_per_s": 1.5}}, "400 °C": {"log10_of_the_rate_per_s": {"ωB97M-V": -11.2, "PBE0-D3(BJ)": -10.3, "r²SCAN-D4": -10.3, "ωB97M(2)": -11.4, "CCSD(T)": -11.3}, "spread_across_methods_in_powers_of_ten": 1.1, "in_ωB97M-V": {"set_by": "the saddle", "ΔH_kJ_per_mol": 165, "log10_of_the_prefactor_of_exp(−ΔH/RT)_per_s": 1.6}}}, "species": [{"species": "SiMe3(NHSiMe3)", "name": "hexamethyldisilazane (HMDS)", "formula": "C6H19NSi2", "spin": "singlet", "starts_relaxed": {"by the learned potential": 32, "by DFT, until clearly higher": 2}, "in_PBE0-D3(BJ)": {"bonds_to_the_centre": [{"ligand": "Me", "count": 3, "distances_Å": {"Si–C": 1.874}, "bond_order": 0.85, "relaxed_force_constant_N_per_m": 280, "ligand's_intrinsic_charge_e": -0.32}, {"ligand": "NHSiMe3", "count": 1, "distances_Å": {"Si–N": 1.733}, "bond_order": 0.86, "relaxed_force_constant_N_per_m": 394, "ligand's_intrinsic_charge_e": -0.37}], "angles_degrees": {"C–Si–C": [108, 109, 110], "C–Si–N": [108, 110, 112]}, "centre's_charge_e": {"intrinsic": 1.3, "Bader": 2.94}, "dipole_moment_D": 0.47, "highest_filled_level_eV": -6.8, "orbital_gap_eV": 6.47, "zero_point_energy_kJ_per_mol": 624.8, "entropy_at_298_K_J_per_mol_K": 520, "strongest_harmonic_infrared_bands_[cm⁻¹,km/mol]": [[857, 183], [867, 127], [947, 331], [1181, 253], [1273, 225]], "atoms_Å": "Si 0.000 0.000 0.000; C 0.710 0.277 -1.712; H 1.127 -0.645 -2.123; H 1.507 1.024 -1.689; H -0.061 0.635 -2.398; C 1.370 -0.615 1.118; H 0.992 -0.833 2.119; H 1.813 -1.529 0.716; H 2.173 0.120 1.216; C -1.372 -1.268 -0.102; H -1.780 -1.488 0.887; H -1.008 -2.204 -0.532; H -2.190 -0.913 -0.734; C 1.619 3.297 0.466; Si 0.067 2.828 1.403; C -1.168 4.233 1.353; C 0.532 2.477 3.183; N -0.678 1.454 0.655; H 1.390 3.550 -0.571; H 2.348 2.483 0.459; H 2.101 4.161 0.929; H -0.763 5.126 1.835; H -2.089 3.967 1.878; H -1.428 4.495 0.325; H -0.349 2.202 3.768; H 0.990 3.351 3.654; H 1.244 1.651 3.247; H -1.682 1.515 0.580"}}, {"species": "NH3", "name": "ammonia", "formula": "H3N", "smiles": "N", "spin": "singlet"}, {"species": "SiMe3(NH2)", "name": "aminotrimethylsilane", "formula": "C3H11NSi", "spin": "singlet", "starts_relaxed": {"by the learned potential": 24, "by DFT, until clearly higher": 1}, "in_PBE0-D3(BJ)": {"bonds_to_the_centre": [{"ligand": "Me", "count": 3, "distances_Å": {"Si–C": 1.869}, "bond_order": 0.88, "relaxed_force_constant_N_per_m": 289, "ligand's_intrinsic_charge_e": -0.3}, {"ligand": "NH2", "count": 1, "distances_Å": {"Si–N": 1.732}, "bond_order": 0.88, "relaxed_force_constant_N_per_m": 368, "ligand's_intrinsic_charge_e": -0.38}], "angles_degrees": {"C–Si–C": [109, 112], "C–Si–N": [107, 114]}, "centre's_charge_e": {"intrinsic": 1.31, "Bader": 2.94}, "dipole_moment_D": 0.71, "highest_filled_level_eV": -6.98, "orbital_gap_eV": 6.68, "zero_point_energy_kJ_per_mol": 358.1, "entropy_at_298_K_J_per_mol_K": 376, "strongest_harmonic_infrared_bands_[cm⁻¹,km/mol]": [[397, 173], [853, 102], [903, 303], [1272, 97], [3123, 52]], "atoms_Å": "Si 0.000 0.000 0.000; C 1.824 -0.178 -0.367; H 2.360 -0.577 0.496; H 2.266 0.786 -0.629; H 1.992 -0.854 -1.210; C -0.301 1.080 1.496; H 0.221 0.689 2.372; H -1.366 1.134 1.735; H 0.047 2.100 1.318; C -0.840 0.781 -1.486; H -1.915 0.887 -1.319; H -0.703 0.169 -2.381; H -0.436 1.774 -1.696; N -0.593 -1.580 0.391; H -1.517 -1.683 0.777; H -0.386 -2.355 -0.218"}}, {"species": "SiMe3(NH2)", "name": "aminotrimethylsilane", "formula": "C3H11NSi", "smiles": "C[Si](C)(C)N", "spin": "singlet"}], "run_times": ["search over shapes, conformers and spins, with the learned potential OrbMol-v2, 4 runs (4 to 28 atoms): 11 to 98 s each on 4 vCPUs (AMD EPYC).", "PBE0-D3(BJ) relaxations and vibrations, in the DFT code (28 atoms): 66 s on 16 vCPUs (AMD EPYC).", "single points in four functionals, with PBE0's charges and bond orders, in the DFT code, 2 runs (28 to 32 atoms): 66 to 84 s each on 16 vCPUs (AMD EPYC).", "PBE0-D3(BJ) relaxations and vibrations, in the DFT code, 3 runs (4 to 16 atoms): 7 to 46 s each on 4 vCPUs (AMD EPYC).", "single points in four functionals, with PBE0's charges and bond orders, in the DFT code, 3 runs (4 to 16 atoms): 15 to 86 s each on 4 vCPUs (AMD EPYC).", "CCSD(T) in a triple-zeta basis, and MP2 in a quadruple-zeta one, in the DFT code, 2 runs (28 to 32 atoms): 27 to 39 s each on one H200.", "CCSD(T) in a triple-zeta basis, and MP2 in a quadruple-zeta one, in the DFT code (4 atoms): 3 s on 4 vCPUs (AMD EPYC).", "CCSD(T) in a triple-zeta basis, and MP2 in a quadruple-zeta one, in the DFT code, 2 runs (16 atoms): 29 to 33 s each on 16 vCPUs (AMD EPYC).", "search for the saddle point, with the learned potential OrbMol-v2 (32 atoms): 605 s on 4 vCPUs (AMD EPYC).", "PBE0-D3(BJ) saddle search and vibrations, in the DFT code (32 atoms): 93 s on 16 vCPUs (AMD EPYC)."]}